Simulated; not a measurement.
{"formula": "Sr2AuN", "space_group": "Cmcm", "property": "vacancy", "of": {"defect": "N vacancy", "charge": 0}, "method": {"name": "r²SCAN supercell, relaxed in a fixed cell", "program": "dft", "known_error": "In 25 pure metals the vacancy's energy was 0.3 eV from the measured one on average and up to 1.1 eV off; no alloy or metallic compound was checked, and of magnetic compounds only two oxides, whose O vacancies were 0.3 and 0.9 eV too high."}, "notes": ["It is in a supercell of 72 atoms that repeats every 11.1 Å.", "In the compound the chemical potential of N is at most its element's, and wherever it is lower, the vacancy costs less by as much.", "The values leave out spin–orbit coupling."], "caution": "Some of these results are doubtful; see the notes after them.", "structure": {"cell": {"a": 3.751, "b": 19.083, "c": 5.252}, "sites": [["Sr", "4c", 0, 0.1003, 0.25], ["Sr", "4c", 0, 0.2854, 0.25], ["Au", "4c", 0, 0.4602, 0.25], ["N", "4c", 0, 0.6921, 0.25]], "relaxed_in": "r²SCAN", "starting_structure": "a measured one from the Crystallography Open Database"}, "values": {"formation_energy_with_its_atom_put_in_its_element_eV": 0.69, "the_same_with_no_atom_moved_eV": 1.62, "element_as": "N₂ molecules", "change_of_net_moment_muB": null}, "ground_state": {"method": "r²SCAN", "program": "dft", "energy_above_hull_meV_per_atom": 3, "magnetic_order": "none"}, "notes_on_the_results": {"notes": ["The energy with no atom moved is rough, since it adds the gain by relaxing as found on the relaxation's coarser k-points.", "Relaxing moves the nearest atoms: 6 Sr by 0.13 to 0.34 Å outwards. The only distance that shortens by 0.4 Å or more, to under 3.6 Å, is Au–Au, from 3.75 to 3.23 Å.", "The final run's finer k-points lowered the vacancy's energy by 0.12 eV, which is included. A learned potential (PET-OMat) gave DFT its first guess, and found no other low minimum by pushing the atoms around this vacancy. From the undistorted crystal, DFT reached the same energy.", "It came out with a moment of 0.9 μB, which isn't settled, since r²SCAN gives false moments to some non-magnetic metals.", "The remaining notes are on the crystal's structure and ground state.", "The ground state's bands, in r²SCAN, touch or overlap only slightly, and that functional can close a real gap."]}, "run_times": {"this_property": ["The learned potential PET-OMat, relaxations of a supercell with a vacancy (71 atoms, 1 defect position): 36 s on 16 vCPUs (AMD EPYC).", "r²SCAN relaxation in a fixed cell, 5 runs (8 k-points): from 34 s (71 atoms, 4 steps) to 93 s (71 atoms, spin-polarised, 4 steps) on 16 vCPUs (AMD EPYC), summing to 4.9 min.", "r²SCAN single point, 6 runs (71 atoms, spin-polarised): from 53 s (8 k-points) to 2.2 min (24 k-points) on 16 vCPUs (AMD EPYC), summing to 7.8 min.", "r²SCAN single point, 2 runs (8 atoms): 14 s (72 k-points) and 33 s (216 k-points) on 4 vCPUs (AMD EPYC).", "Together these used 3.6 vCPU-hours.", "Its runs, timed or not, include those on the perfect crystal, but not any shared ones behind its element's energy."]}}